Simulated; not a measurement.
{"formula": "RbTlWCl6", "space_group": "P-31c", "property": "magnetic ground state among collinear orders", "method": {"name": "r²SCAN+U+rVV10 (U = 3 eV on W)", "program": "dft", "known_error": "On oxides and halides with a U in our tests, it told rightly whether a magnet has a net moment or is an antiferromagnet in 158 of 184, missed measured ordered moments by 0.3 μB on average, and gave an order to 10 of 11 that really have none. Its competing phases and elements may have used any of our builds. Put on one zero, their energies agreed within 0.13 meV per atom in nine of ten, but about one magnetic run in fifty ended in another state."}, "notes": ["The moments are spins alone, and a site's is that within a sphere whose radius is about 0.4 of its atom's shortest bond. That holds only a third to three quarters of a 4d or 5d ion's spin.", "The values with spin–orbit coupling rest on a further run, with no atom moved and the spins started along c. All the others leave it out.", "The magnetic orders were compared without spin–orbit coupling, which is strong on W, and can change which is lowest."], "caution": "Some of these results are doubtful; see the notes after them.", "structure": {"cell": {"a": 7.721, "c": 10.814}, "sites": [["Rb", "2c", "1/3", "2/3", 0.25], ["Tl", "2b", 0, 0, 0], ["W", "2d", "2/3", "1/3", 0.25], ["Cl", "12i", 0.0818, 0.4103, 0.622]], "relaxed_in": "r²SCAN+U+rVV10 (U = 3 eV on W)", "starting_structure": "a calculated one from the Alexandria database"}, "values": {"magnetic_order": "antiferromagnetic", "kind_of_order_is_decided_in_this_method": false, "net_moment_μB_per_formula_unit": 0.0, "site_moments_μB": {"W": [1.26, -1.26]}, "with_spin_orbit": {"sizes_of_spin_moments_μB": {"W": 1.22}}, "without_it_on_the_same_k_points": {"sizes_of_spin_moments_μB": {"W": 1.26}}, "list_of_orders": [{"order": "spins opposed in 1/3 of the W–W pairs at 7.01 Å", "energy_meV_per_magnetic_atom": -0.4}, {"order": "the ground state's order (spins opposed in all of the W–W pairs at 7.01 Å)", "energy_meV_per_magnetic_atom": -0.3}, {"order": "spins opposed in half of the W–W pairs at 7.01 Å", "energy_meV_per_magnetic_atom": -0.1}, {"order": "parallel spins", "energy_meV_per_magnetic_atom": 0}]}, "ground_state": {"method": "r²SCAN+U+rVV10", "program": "dft", "energy_above_hull_meV_per_atom": 97}, "notes_on_the_results": {"notes": ["By their coarse meshes of k-points, the list's energies can be several meV off.", "The magnetic order is undecided, since the lowest states are too close to rank with confidence. One of them has a net moment of 2.0 μB per formula unit, and the values are for another. Spins are opposed in all of the W–W pairs at 7.01 Å and in none at 7.72 Å. The spins form alternating (001) layers, 5.4 Å apart. With its spins parallel, the net moment is 2.00 μB per formula unit, which counts the spin outside the spheres too. The spins lie 7.0 Å or more apart and hardly couple, so they would be paramagnetic at all but the lowest temperatures.", "This is the lowest state found from six collinear starts. The list's distances and energies, per W, are from rougher runs with fewer k-points, on the structure relaxed from parallel spins. With the full k-points, and relaxed only where that promised a gain, this state lies 0.3 meV per W below parallel spins. Relaxing this order promised next to no gain, so its structure is the one to which the parallel start relaxed. The order that is lowest in the list has no final run to set against this one, so the pattern of the opposed spins is in doubt. The gap depends on the order: in r²SCAN+U+rVV10 and on the same k-points, another state, with a net moment of 2.0 μB per formula unit, has a gap that is 0.26 eV narrower. The list leaves out further states, from +0.2 up.", "The electrons with a U may settle in several states, and this is the lowest that a search found in this cell.", "The gap in r²SCAN+U+rVV10 may be too narrow, but a U on Mo or W can also open a gap in a crystal that is really a metal."]}}